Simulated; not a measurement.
{"formula": "ZnTe", "space_group": "F-43m", "property": "point defect", "of": {"defect": "N on Te's site"}, "method": {"name": "r²SCAN+rVV10 supercell at one k-point, searched from several starting structures in PBEsol, corrected for its size, and set against HSE06's band edges", "program": "VASP 6.6.1, with our DFT code for the band edges and the permittivity, and pydefect 0.10.1 for the correction", "known_error": "Twenty-four acceptors' levels were 0.26 eV from measured ones on average, and mostly too deep; formation energies were 0.5 eV off for Schottky and Frenkel pairs, nearly all in halides, and a like calculation of neutral oxygen vacancies was 0.8 eV off."}, "notes": ["Charges from +1 to −1 were calculated, in a supercell of 54 atoms whose images lie 12.9 Å apart. There, at one mean-value k-point, away from Γ, VASP relaxed eight defect structures with PBEsol, and then, with r²SCAN+rVV10, the best at each charge that the defect held. A relaxation stops, often at its first step in the second functional, once it is predicted to gain under 4 meV more in the first or 8 meV in the second, and that gain is counted. One that runs out of steps may have up to 50 meV left. The size correction (after Kumagai and Oba) uses a static permittivity of 10.3.", "N₂ is taken as no richer than at 1000 K and 1 bar, and all else is at 0 K.", "Only the nearest neighbours are listed, so longer bonds may be left out.", "The remaining notes are on the crystal's structure and ground state.", "The gap in r²SCAN+rVV10 is typically 20 to 30% too narrow, by our tests.", "With spin–orbit coupling a gap in r²SCAN+rVV10 is usually too narrow, so it needn't be nearer the real one than the gap without."], "caution": "Some of these results are doubtful; see the notes after them.", "values": {"host_band_gap_eV": 2.32, "stable_charges": [0, -1], "transition_levels": [{"charges": "0/-1", "above_valence_band_eV": 0.07, "below_conduction_band_eV": 2.25, "kind": "shallow acceptor"}], "formation_energy_with_fermi_level_at_valence_band_top_eV": {"0": 2.83, "-1": 2.9}, "formation_energy_with_fermi_level_in_mid_gap_eV": 1.74, "growth_for_these_energies": {"favours_the_defect": "most", "chemical_potentials_from_elements_at_0_K_eV": {"N": -1.03, "Te": -1.07}, "in_equilibrium_with": ["N₂ gas at 1000 K and 1 bar", "elemental Zn"]}}, "structure": {"cell": {"a": 6.082}, "sites": [["Zn", "4a", 0, 0, 0], ["Te", "4c", 0.25, 0.25, 0.25]], "relaxed_in": "r²SCAN+rVV10", "starting_structure": "a calculated one from the Materials Project"}, "ground_state": {"method": "r²SCAN+rVV10", "program": "our DFT code", "energy_above_hull_meV_per_atom": 0, "magnetic_order": "none"}, "notes_on_the_results": {"notes": ["Aligned by the mean electrostatic potential, HSE06's valence-band top lies 0.26 eV below r²SCAN+rVV10's, and its conduction-band bottom 0.22 eV above r²SCAN+rVV10's, whose gap is 1.84 eV with the supercell's settings. These values leave out spin–orbit coupling, which narrows the ground state's gap by 0.28 eV. Unless it is said below, a deep level stays put while those edges move, so its depth changes by that edge's shift.", "The level (0/−1) is shallow: no deeper state of its hole was found by a search that began in PBEsol, and a hydrogen-like model with a calculated band mass of 0.53 free-electron masses binds it by roughly 0.068 eV.", "At a charge of −1, it has 4 Zn at 2.00 Å, where Te had 4 Zn at 2.63 Å.", "With the Fermi level at the valence-band top, the formation energy is 4.06 eV at a charge of +1. By these runs that charge is never stable, and in a larger cell the defect may not keep it.", "The remaining notes are on the crystal's structure and ground state.", "The crystal's relaxation began in space group P3_1 with 6 atoms in the primitive cell, and ended within 0.03 Å of the higher symmetry of space group F-43m."]}, "run_times": {"this_property": ["Our DFT code, r²SCAN single point, 2 runs (2 atoms): 4 s (6×6×6 k-mesh) and 6 s (9×9×9 k-mesh) on 4 vCPUs.", "Our DFT code, r²SCAN single point with band energies, 3 runs (2 atoms): from 5 s (7×7×7 k-mesh, bands at 4 k-points) to 7 s (6×6×6 k-mesh, bands at 45 k-points) on 4 vCPUs (AMD EPYC), summing to 18 s.", "Our DFT code, HSE06 single point with band energies (2 atoms, 6×6×6 k-mesh, bands at 3 k-points): 13 s on 16 vCPUs (AMD EPYC).", "Our DFT code, r²SCAN DFPT Γ-point phonons, permittivity and Born charges with their ground state (2 atoms, 7×7×7 k-mesh, further k-points of its own for the field's response): 16 s on 4 vCPUs (AMD EPYC).", "pydefect, finite-size charge corrections, 7 runs: 2 to 3 s each on 4 vCPUs (Intel Xeon), summing to 16 s.", "Its runs, timed or not, include those on the perfect crystal, and any on an element, but not those behind its hull of competing phases."]}}